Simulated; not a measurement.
{"formula": "MnH2Se2O8", "space_group": "P2_1/c", "property": "band gap and magnetic moments under pressure", "method": {"name": "r²SCAN+U (U = 1.7 eV on Mn), from cells of slightly less and more volume with the shape and atoms relaxed, at 0 K", "program": "dft", "known_error": "In our tests of r²SCAN on nine mostly stiff crystals without moments, the gap's dE/d ln V was on average 1.0 eV from the measured one and its dE/dP 7 meV per GPa, though a soft crystal's error per GPa can be many times that, and those tests say nothing of a magnet's slopes."}, "notes": ["The remaining notes are on the crystal's structure and ground state.", "In our tests on oxides of divalent Mn or Ni, the gap in r²SCAN with a U was mostly too narrow, by up to 1.8 eV.", "r²SCAN+U can choose the wrong magnetic order, or give one to a crystal that really has none."], "values": {"gap_slope_with_pressure_meV_per_GPa": -95.5, "gap_slope_with_log_volume_eV": 2.41, "least_direct_gap_slope_with_log_volume_eV": 2.42, "log_moment_slope_with_log_volume": 0.01, "hydrostatic_bulk_modulus_GPa": 25.2}, "structure": {"cell": {"a": 6.894, "b": 10.453, "c": 9.908, "beta": 109.96}, "sites": [["Mn", "4e", 0.1342, 0.0278, 0.3031], ["H", "4e", 0.3, 0.037, 0.8989], ["H", "4e", 0.3104, 0.7124, 0.6938], ["Se", "4e", 0.1301, 0.1805, 0.9863], ["Se", "4e", 0.3411, 0.581, 0.1477], ["O", "4e", 0.0722, 0.6325, 0.6496], ["O", "4e", 0.0941, 0.1679, 0.1389], ["O", "4e", 0.1974, 0.6029, 0.9809], ["O", "4e", 0.1997, 0.5263, 0.2399], ["O", "4e", 0.2046, 0.177, 0.4608], ["O", "4e", 0.3267, 0.0757, 0.9963], ["O", "4e", 0.4311, 0.7294, 0.2158], ["O", "4e", 0.4518, 0.5029, 0.8226]], "relaxed_in": "r²SCAN+U (U = 1.7 eV on Mn)", "starting_structure": "a measured one from the Crystallography Open Database"}, "ground_state": {"method": "r²SCAN+U", "program": "dft", "energy_above_hull_meV_per_atom": 30, "band_gap_eV": 2.8, "magnetic_order": "antiferromagnetic"}, "notes_on_the_results": {"notes": ["With 2% less and more volume (steps of 0.02 in ln V), and the shape and atoms relaxed, in the same magnetic order, the pressure changes by +0.53 and −0.48 GPa, which is a bulk modulus of 25.2 GPa. Each 1% of volume changes a by 0.21%, b by 0.59% and c by 0.16%, and the angles too.", "The r²SCAN+U gap changes by −47 meV when squeezed and by +49 meV when stretched, so dE/d ln V is 2.41 eV and dE/dP is −95.5 meV per GPa.", "The least direct gap changes by −48 meV when squeezed and by +49 meV when stretched, so its dE/d ln V is 2.42 eV and its dE/dP is −96.2 meV per GPa.", "The integral of the spin density's size, which is 0.38 μB per atom, changes by −0.03% when squeezed and by +0.03% when stretched, so d ln m/d ln V is 0.01."]}, "run_times": {"this_property": ["r²SCAN+U relaxation in a fixed cell, 9 runs (104 atoms, 30 k-points, spin-polarised): from 3.8 min (2 steps) to 12 min (7 steps) on 16 vCPUs (Intel Xeon), summing to 69 min.", "r²SCAN+U single point with band energies, 3 runs (104 atoms, 30 k-points, spin-polarised): from 2.8 min (bands at 17 k-points) to 4.8 min (bands at 33 k-points) on 16 vCPUs (Intel Xeon), summing to 11 min.", "Together these used 21 vCPU-hours."]}}